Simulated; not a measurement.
{"formula": "Pt2CuAu", "space_group": "C2/m", "property": "relaxed structure and formation energy", "method": {"name": "r²SCAN", "program": "dft", "known_error": "On alloys and other crystals with few anions or none in our tests, it missed measured formation enthalpies by 0.05 eV per atom and volumes by 1.5% on average. Its competing phases and elements may have used any of our builds. Put on one zero, their energies agreed within 0.13 meV per atom in nine of ten, but about one magnetic run in fifty ended in another state."}, "notes": ["A learned potential took the relaxation's first steps, and DFT finished it. No distortion of lower symmetry was looked for, except any that an order of spins or orbitals brings, so the crystal may be unstable against one.", "The values with spin–orbit coupling rest on a further run, with no atom moved. All the others leave it out.", "The hull is built from a list of measured and predicted phases of these elements, in the same method. Most of those were relaxed by a learned potential and then loosely by DFT, which in a few left the potential's cell as it was.", "In our tests the cohesive energies of 22 transition metals missed by 0.4 eV per atom on average, and a compound carries its elements' errors in proportion.", "The states at the Fermi level are averaged over about 0.1 eV.", "The formation energy is relative to fcc Pt, fcc Cu and fcc Au."], "structure": {"cell": {"a": 9.319, "b": 2.774, "c": 4.737, "beta": 102.1}, "sites": [["Pt", "4i", 0.2577, 0, 0.759], ["Cu", "2a", 0, 0, 0], ["Au", "2d", 0, 0.5, 0.5]], "relaxed_in": "r²SCAN", "before_relaxation": {"source": "a calculated one from the Alexandria database", "space_group": "C2/m", "cell": {"a": 9.373, "b": 2.817, "c": 4.779, "beta": 101.79}, "sites": [["Pt", "4i", 0.2569, 0, 0.7594], ["Cu", "2a", 0, 0, 0], ["Au", "2d", 0, 0.5, 0.5]]}}, "values": {"formation_energy_eV_per_atom": -0.086, "energy_above_hull_meV_per_atom": 30, "cohesive_energy_eV_per_atom": 4.76, "band_gap_eV": 0.0, "states_at_fermi_level_per_eV_per_atom": 0.44, "unenhanced_sommerfeld_coefficient_mJ_per_K2_per_mol_of_atoms": 1.04, "density_g_per_cm3": 18.04, "volume_Å3_per_atom": 14.97, "magnetic_order": "none", "formation_energy_with_spin_orbit_eV_per_atom": -0.086, "band_gap_with_spin_orbit_eV": 0.0, "states_at_fermi_level_with_spin_orbit_per_eV_per_atom": 0.45, "dimensions_of_bonding": 3, "is_polar": false, "nearest_neighbours_Å": {"Pt–Cu": 2.69, "Cu–Au": 2.75}, "neighbours": {"Pt": "3 Cu (2 at 2.69 and 1 at 2.87 Å), 6 Pt (2 at 2.70, 2 at 2.77 and 2 at 2.80 Å) and 3 Au (1 at 2.79 and 2 at 2.82 Å) [cuboctahedron]", "Cu": "6 Pt (4 at 2.69 and 2 at 2.87 Å), 4 Au at 2.75 Å and 2 Cu at 2.77 Å [cuboctahedron]", "Au": "4 Cu at 2.75 Å, 2 Au at 2.77 Å and 6 Pt (2 at 2.79 and 4 at 2.82 Å) [cuboctahedron]"}, "lowest_mixture_of_other_formulas": [{"formula": "Pt3Cu", "space_group": "Cmmm", "share_of_atoms": 0.5, "formation_energy_eV_per_atom": -0.141, "structure_is_from": "Alexandria"}, {"formula": "PtCu", "space_group": "R-3m", "share_of_atoms": 0.25, "formation_energy_eV_per_atom": -0.184, "structure_is_from": "the Materials Project"}, {"formula": "Au", "share_of_atoms": 0.25}], "energy_above_that_mixture_meV_per_atom": 30}, "notes_on_the_results": {"notes": ["Another structure of this formula, one from Alexandria in space group R-3m, lies 4 meV per atom above the crystal, which counts as a tie, and has nearly the same volume.", "No lower state came from starting with parallel spins."]}, "run_times": {"relaxation_and_ground_state": ["The learned potential PET-MAD, first guess at the structure, which DFT may not use (4 atoms): 12 s on 4 vCPUs (AMD EPYC).", "r²SCAN single point, 4 runs (4 atoms): from 8 s (160 k-points, spin-polarised) to 16 s (648 k-points, spin-polarised, light settings) on 4 vCPUs (AMD EPYC), summing to 47 s.", "r²SCAN relaxation (4 atoms, 640 k-points, 6 steps): 17 s on 4 vCPUs (AMD EPYC).", "r²SCAN relaxation (4 atoms, 3,456 k-points, 5 steps): 21 s on 16 vCPUs (AMD EPYC).", "r²SCAN single point with band energies (4 atoms, 768 k-points, bands at 914 k-points): 11 s on 16 vCPUs (AMD EPYC).", "r²SCAN single point with density of states (4 atoms, 2,304 k-points): 12 s on 16 vCPUs (AMD EPYC).", "r²SCAN+SOC single point with density of states (4 atoms, 2,304 k-points): 38 s on 16 vCPUs (AMD EPYC).", "Together these used 27 vCPU-minutes."]}}